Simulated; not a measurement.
{"formula": "FeGe", "space_group": "P6/mmm", "property": "relaxed structure and ground state", "method": {"name": "r²SCAN", "program": "VASP 6.6.1", "in_general": "The crystal is relaxed with density functional theory in VASP, a plane-wave PAW code, using r²SCAN, a meta-GGA functional, with spin. DFT starts from a learned potential's guess (PET-MAD or PET-OMat) where that lies near the starting structure, and from the starting structure too where the guess goes far. A few collinear magnetic orders are tried wherever a moment survives, and the relaxation keeps the starting symmetry unless such an order lowers it. All this is at 0 K, for perfectly ordered crystals, without zero-point energy, spin–orbit coupling, a Hubbard U or long-range dispersion forces. VASP gives the energies, forces and stresses, and our own optimiser moves the atoms and the cell, with the stress corrected for the finite cutoff.", "caveats": ["In our tests r²SCAN made most magnetic metals' net moments too large, a few by over half. A weak moment can be several times too large, and even a large one may not be real.", "r²SCAN puts the magnetic metals Cr, Fe and Co too low in energy beside many of their compounds, so one that has been made can seem unstable, most of all where that element is among its competing phases. In our tests, the formation energies of CoSb, Co₂P, Zr₂Co, HfCo₂, FeGe, FeSi and Cr₃Si lay about 0.1 to 0.2 eV per atom above measured ones, but those of Pt's alloys with Cr or Fe (CrPt₃, FePt, FePt₃ and Fe₃Pt) lay about as far below."]}, "notes": ["r²SCAN puts the magnetic metals Cr, Fe and Co too low in energy beside many of their compounds, so one that has been made can seem unstable, most of all where that element is among its competing phases. In our tests, the formation energies of CoSb, Co₂P, Zr₂Co, HfCo₂, FeGe, FeSi and Cr₃Si lay about 0.1 to 0.2 eV per atom above measured ones, but those of Pt's alloys with Cr or Fe (CrPt₃, FePt, FePt₃ and Fe₃Pt) lay about as far below.", "In our tests r²SCAN made most magnetic metals' net moments too large, a few by over half. A weak moment can be several times too large, and even a large one may not be real."], "structure": {"cell": {"a": 4.986, "c": 4.084}, "sites": [["Fe", "3f", 0.5, 0, 0], ["Ge", "1a", 0, 0, 0], ["Ge", "2d", "1/3", "2/3", 0.5]], "relaxed_in": "r²SCAN", "starting_structure": "a calculated one from the Materials Project", "before_relaxation": {"space_group": "P6/mmm", "cell": {"a": 4.998, "c": 4.116}, "sites": [["Fe", "3f", 0.5, 0, 0], ["Ge", "1a", 0, 0, 0], ["Ge", "2d", "1/3", "2/3", 0.5]]}}, "values": {"volume_Å3_per_atom": 14.65, "density_g_per_cm3": 7.28, "formation_energy_eV_per_atom": 0.003, "cohesive_energy_eV_per_atom": 4.26, "band_gap_eV": 0.0, "magnetic_order": "antiferromagnetic", "net_spin_moment_μB_per_formula_unit": 0.0, "largest_atomic_spin_moment_μB": 2.35}, "notes_on_the_results": {"notes": ["Relaxed FeGe: space group P6/mmm, 6 atoms in the primitive cell, 14.65 Å³ per atom, 7.28 g/cm³", "Neighbours: Fe has 4 Fe at 2.49 Å and 6 Ge (2 at 2.49 and 4 at 2.50 Å). Ge1 has 6 Fe at 2.49 Å. Ge2 has 6 Fe at 2.50 Å and 3 Ge at 2.88 Å.", "Formation energy: 0.003 eV per atom, from ferromagnetic bcc Fe (space group Im-3m) and Ge (space group Fd-3m).", "Cohesive energy: 4.26 eV per atom, from free atoms. The elements' own are Fe 4.66, Ge 3.87. These all leave out spin–orbit coupling, which usually lowers a free atom's energy more than a bound one's, and so would probably lower the crystal's cohesive energy by up to about 0.09 eV per atom.", "Magnetism: undecided, since the lowest states are too close to rank with confidence. One has a net moment of 2.2 μB per formula unit, and the results here are for another, which is antiferromagnetic, with no net moment. Spins are parallel out to 2.49 Å, and opposed in all of the Fe–Fe pairs at 4.08 Å and in none at 4.32 Å. The spins form alternating (001) layers, 4.1 Å apart. The moments within atomic spheres, whose radii are about 0.4 of each atom's shortest bond and so grow with it, are Fe ±2.35, Ge1 ±0.14 μB.", "This is the lowest state found from 14 collinear starts. On the structure relaxed from parallel spins, rougher runs with fewer k-points give the states these energies in meV per Fe, by the share of Fe–Fe pairs that are opposed: this order (none at 2.49 Å, all at 4.11 Å and none at 4.31 Å), −2.9; parallel, 0; 1/3 at 2.49 Å, all at 4.11 Å and 2/3 at 4.31 Å, +83; 1/3 at 2.49 Å, none at 4.11 Å and 2/3 at 4.31 Å, +125. With each relaxed and with the full k-points, this state lies 3.2 meV per Fe below parallel spins. The list leaves out further states, from +133 up.", "Band gap (r²SCAN): none, so it is a metal. The density of states at the Fermi level, averaged over about 0.1 eV, is 0.61 per eV per atom."]}, "run_times": {"this_calculation": ["VASP, r²SCAN single point, 10 runs: from 96 s (6 atoms, 80 k-points, spin-polarised, light settings) to 15 min (12 atoms, 144 k-points, spin-polarised, light settings) on 4 vCPUs (AMD EPYC), summing to 70 min.", "VASP, r²SCAN single point, 8 runs (12 atoms, spin-polarised): from 7.3 min (320 k-points) to 11 min (144 k-points, light settings) on 16 vCPUs, summing to 75 min.", "The learned potential PET-OMat, finite-difference Hessian to precondition DFT's relaxation, 7 runs: from 8 s to 15 s (both of those: 6 atoms) on 4 vCPUs (AMD EPYC), summing to 72 s.", "VASP, r²SCAN relaxation, 7 runs (spin-polarised): from 5.8 min (6 atoms, 640 k-points, 2 steps) to 48 min (12 atoms, 144 k-points, 6 steps) on 16 vCPUs, summing to 2.3 h.", "VASP, r²SCAN single point with band energies (12 atoms, 320 k-points, bands at 88 k-points, spin-polarised): 25 min on 16 vCPUs (AMD EPYC).", "Together these used 68 vCPU-hours."]}}